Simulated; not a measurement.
{"formula": "CoIrGa2", "space_group": "Fm-3m", "property": "magnetic ground state among collinear orders", "method": {"name": "r²SCAN", "program": "dft", "known_error": "On metals of V to Ni other than oxides and halides in our tests, it told rightly whether a magnet has a net moment or is an antiferromagnet in 82 of 96, made strong magnets' net moments 14% too large on average, and gave moments to 13 of 22 that have no magnetic order. Its competing phases and elements may have used any of our builds. Put on one zero, their energies agreed within 0.13 meV per atom in nine of ten, but about one magnetic run in fifty ended in another state."}, "notes": ["The moments are spins alone, and a site's is that within a sphere whose radius is about 0.4 of its atom's shortest bond.", "The values with spin–orbit coupling rest on a further run, with no atom moved and the spins started along c. All the others leave it out.", "r²SCAN puts the magnetic metals Cr, Fe and Co too low in energy beside many of their compounds, so one that has been made can seem unstable, most of all where that element is among its competing phases.", "Plain r²SCAN's moments in the antiferromagnetic metals that we tested were about right where the measured ones are large, but 1 to 2 μB too high where those are about 2 μB or less. Plain r²SCAN also gives moments, small or large, to many metals that have no magnetic order."], "caution": "Some of these results are doubtful; see the notes after them.", "values": {"magnetic_order": "antiferromagnetic", "kind_of_order_is_decided_in_this_method": true, "net_moment_μB_per_formula_unit": 0.0, "site_moments_μB": {"Co": [1.23, -1.23]}, "with_spin_orbit": {"sizes_of_spin_moments_μB": {"Co": 1.22}}, "without_it_on_the_same_k_points": {"sizes_of_spin_moments_μB": {"Co": 1.22}}, "list_of_orders": [{"order": "the ground state's order (spins opposed in 2/3 of the Co–Co pairs at 4.19 Å and none at 5.93 Å)", "energy_meV_per_magnetic_atom": -87}, {"order": "spins opposed in 2/3 of the Co–Co pairs at 4.19 Å and 1/3 at 5.93 Å", "energy_meV_per_magnetic_atom": -82}, {"order": "parallel spins", "energy_meV_per_magnetic_atom": 0}, {"order": "spins opposed in half of the Co–Co pairs at 4.19 Å and all at 5.93 Å", "energy_meV_per_magnetic_atom": 68}]}, "structure": {"cell": {"a": 5.93}, "sites": [["Co", "4a", 0, 0, 0], ["Ir", "4b", 0.5, 0.5, 0.5], ["Ga", "8c", 0.25, 0.25, 0.25]], "relaxed_in": "r²SCAN", "starting_structure": "a calculated one from the Materials Project"}, "ground_state": {"method": "r²SCAN", "program": "dft", "energy_above_hull_meV_per_atom": 33}, "notes_on_the_results": {"notes": ["By their coarse meshes of k-points, the list's energies can be several meV off.", "Spins are opposed in 2/3 of the Co–Co pairs at 4.19 Å and in none at 5.93 Å. The spins form alternating (100) layers, 3.0 Å apart.", "This is the lowest state found from five collinear starts. The list's distances and energies, per Co, are from rougher runs with fewer k-points, on the structure relaxed from parallel spins. With the full k-points, and relaxed only where that promised a gain, this state lies 91 meV per Co below parallel spins. Relaxing this order promised next to no gain, so its structure is the one to which the parallel start relaxed. The list leaves out the state without moments, which lies at +124."]}}